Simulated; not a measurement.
{"formula": "CoGeON", "space_group": "P4/mmm", "property": "band gap", "method": {"name": "HSE06, without phonons or spin–orbit coupling", "program": "dft", "known_error": "In our tests HSE06 left no gap in two magnets that are measured to have one of about 1 eV or more."}, "notes": ["The calculation keeps the crystal's symmetry, so it could miss a gap that needs orbitals or charges to order, or atoms to pair.", "The remaining notes are on the crystal's structure and ground state.", "r²SCAN can give a metal moments that are too large, or that the real one lacks, and can choose the wrong order."], "caution": "The crystal's structure or ground state is in some doubt; see the notes after the results.", "structure": {"cell": {"a": 2.995, "c": 4.375}, "sites": [["Co", "1a", 0, 0, 0], ["Ge", "1d", 0.5, 0.5, 0.5], ["O", "1c", 0.5, 0.5, 0], ["N", "1b", 0, 0, 0.5]], "relaxed_in": "r²SCAN", "starting_structure": "a calculated one from the Open Quantum Materials Database"}, "values": {"band_gap_eV": 0.0}, "ground_state": {"method": "r²SCAN", "program": "dft", "energy_above_hull_meV_per_atom": 530, "band_gap_eV": 0.0, "magnetic_order": "antiferromagnetic"}, "notes_on_the_results": {"notes": ["The remaining notes are on the crystal's structure and ground state.", "In its magnetic order, a distortion strains the crystal by up to 0.3% and shifts atoms by up to 0.09 Å, which is averaged out in the structure that is given."]}, "run_times": {"this_property": ["HSE06 single point with band energies, 2 runs (16 atoms, 147 k-points, bands at 16 k-points, spin-polarised): 20 to 21 min each on 16 vCPUs (AMD EPYC).", "PBEsol+U single point, 2 runs (16 atoms, 16 k-points, spin-polarised): 6 to 7 s each on 4 vCPUs (AMD EPYC).", "PBEsol+U search for the lowest filling of the orbitals (16 atoms, 16 k-points, spin-polarised, light settings): 25 s on 4 vCPUs (AMD EPYC).", "Together these used 11 vCPU-hours."]}}